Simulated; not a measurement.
{"formula": "CaAg4Sb2", "space_group": "R-3m", "property": "relaxed structure and formation energy", "method": {"name": "r²SCAN", "program": "dft", "known_error": "On compounds other than oxides and halides in our tests, it missed measured formation enthalpies by 0.06 eV per atom and volumes by 1.6% on average. Its competing phases and elements may have used any of our builds. Put on one zero, their energies agreed within 0.13 meV per atom in nine of ten, but about one magnetic run in fifty ended in another state."}, "notes": ["A learned potential took the relaxation's first steps, and DFT finished it. No distortion of lower symmetry was looked for, except any that an order of spins or orbitals brings, so the crystal may be unstable against one.", "The values with spin–orbit coupling rest on a further run, with no atom moved. All the others leave it out.", "The hull is built from a list of measured and predicted phases of these elements, in the same method. Most of those were relaxed by a learned potential and then loosely by DFT, which in a few left the potential's cell as it was.", "In our tests the cohesive energies of 22 transition metals missed by 0.4 eV per atom on average, and a compound carries its elements' errors in proportion.", "The states at the Fermi level are averaged over about 0.1 eV.", "A label such as Ag1 counts that element's sites, in the structure's order.", "The formation energy is relative to fcc Ca, fcc Ag and rhombohedral Sb.", "Our list of phases has no other structure of this formula, so none was compared."], "values": {"formation_energy_eV_per_atom": -0.324, "energy_above_hull_meV_per_atom": 22, "cohesive_energy_eV_per_atom": 2.99, "band_gap_eV": 0.0, "states_at_fermi_level_per_eV_per_atom": 0.13, "unenhanced_sommerfeld_coefficient_mJ_per_K2_per_mol_of_atoms": 0.31, "density_g_per_cm3": 7.58, "volume_Å3_per_atom": 22.38, "magnetic_order": "none", "formation_energy_with_spin_orbit_eV_per_atom": -0.323, "band_gap_with_spin_orbit_eV": 0.0, "states_at_fermi_level_with_spin_orbit_per_eV_per_atom": 0.13, "dimensions_of_bonding": 3, "is_polar": false, "nearest_neighbours_Å": {"Ag–Sb": 2.8, "Ca–Sb": 3.26}, "neighbours": {"Ca": "6 Sb at 3.26 Å and 8 Ag (2 at 3.48 and 6 at 3.67 Å)", "Ag1": "4 Sb (1 at 2.84 and 3 at 3.20 Å), 6 Ag (3 at 2.91 and 3 at 2.96 Å) and 1 Ca at 3.48 Å", "Ag2": "3 Sb at 2.80 Å, 7 Ag (3 at 2.91, 1 at 3.21 and 3 at 3.49 Å) and 3 Ca at 3.67 Å", "Sb": "7 Ag (3 at 2.80, 1 at 2.84 and 3 at 3.20 Å) and 3 Ca at 3.26 Å"}, "lowest_mixture_of_other_formulas": [{"formula": "CaAgSb", "space_group": "P-62m", "share_of_atoms": 0.429, "formation_energy_eV_per_atom": -0.808, "structure_is_by_analogy": true}, {"formula": "Ag", "share_of_atoms": 0.429}, {"formula": "Sb", "share_of_atoms": 0.143}], "energy_above_that_mixture_meV_per_atom": 22}, "structure": {"cell": {"a": 4.72, "c": 24.356}, "sites": [["Ca", "3a", 0, 0, 0], ["Ag", "6c", 0, 0, 0.1429], ["Ag", "6c", 0, 0, 0.4342], ["Sb", "6c", 0, 0, 0.2596]], "relaxed_in": "r²SCAN", "before_relaxation": {"source": "a guess, made by putting other elements into another crystal's structure, and relaxing or resizing it with learned potentials", "space_group": "R-3m", "cell": {"a": 4.723, "c": 24.252}, "sites": [["Ca", "3a", 0, 0, 0], ["Ag", "6c", 0, 0, 0.1427], ["Ag", "6c", 0, 0, 0.4331], ["Sb", "6c", 0, 0, 0.2599]]}}, "notes_on_the_results": {"notes": ["The CaAgSb in the mixture lies 7 meV per atom below a measured form, which is in space group Pnma (COD 1509165).", "The relaxed crystal is itself among the listed phases, one built by analogy with a form of SrAg₄Sb₂.", "No lower state came from starting with parallel spins.", "Its electrons could fill whole bands, but these overlap the next by at least 0.71 eV."]}, "run_times": {"relaxation_and_ground_state": ["The learned potential PET-MAD, first guess at the structure, which DFT may not use (7 atoms): 10 s on 4 vCPUs (AMD EPYC).", "r²SCAN single point, 5 runs (7 atoms): from 7 s (242 k-points, light settings) to 12 s (578 k-points) on 4 vCPUs (AMD EPYC), summing to 49 s.", "r²SCAN relaxation (7 atoms, 256 k-points, 5 steps): 20 s on 4 vCPUs (AMD EPYC).", "r²SCAN relaxation (7 atoms, 578 k-points, 4 steps): 8 s on 16 vCPUs (AMD EPYC).", "r²SCAN single point with band energies (7 atoms, 338 k-points, bands at 154 k-points): 24 s on 4 vCPUs (AMD EPYC).", "r²SCAN single point with density of states (7 atoms, 108 k-points, 864-point k-mesh for the density of states): 14 s on 4 vCPUs (AMD EPYC).", "r²SCAN+SOC single point with density of states (7 atoms, 108 k-points, 864-point k-mesh for the density of states): 14 s on 16 vCPUs (AMD EPYC).", "Together these used 14 vCPU-minutes."]}}